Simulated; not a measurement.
{"formula": "TlFeSe2", "space_group": "C2/m", "property": "infrared spectrum", "method": {"name": "r²SCAN+rVV10, from the harmonic vibrations at Γ and the Born charges, with those charges from Berry phases, and with the electronic permittivity in HSE06", "program": "dft", "known_error": "In our tests of r²SCAN on 200 measured infrared and Raman lines of 41 crystals, half of the frequencies were within 1.6% and nine in ten within 7%, soft ones worst, but no intensity was compared with a measurement; none of those tests was on a magnet."}, "notes": ["In our tests HSE06's electronic permittivity was 5% below the measured one in MnO, and 7 to 25% below PBEsol+U's in four oxides.", "By symmetry, the optical modes are 7Ag + 5Bg, seen in Raman spectra alone; and 3Au + 6Bu, seen in infrared spectra alone.", "Only a few kinds of bond are examined in naming a mode's motion, so it may also stretch others.", "The lines are at their harmonic, transverse frequencies. Stability away from Γ wasn't calculated. Intensities are areas, averaged over directions and for a mole of the formula as it's written. A relative one has the largest as 100, and is null where symmetry forbids the line. Brackets give the direction of the field that is absorbed. Only the main shares of the kinetic energy are given.", "The values leave out spin–orbit coupling.", "The remaining notes are on the crystal's structure and ground state.", "r²SCAN's large moments can open a gap in a chalcogenide or pnictide of Fe, Co or Ni that is really a metal, as FeSe is, though a real gap may also be over twice as wide.", "r²SCAN+rVV10 can choose the wrong magnetic order, or give one to a crystal that really has none."], "values": {"infrared_active_lines": 9, "strongest_line_cm-1": 246, "its_intensity_km_per_mol": 166, "total_intensity_km_per_mol": 447, "highest_polar_longitudinal_frequency_cm-1": 300, "lines": [{"frequency_cm-1": 32, "symmetry": "Bg", "relative_intensity": null, "raman_active": true, "kinetic_energy": "Tl 100%"}, {"frequency_cm-1": 35, "symmetry": "Ag", "relative_intensity": null, "raman_active": true, "kinetic_energy": "Tl 98%"}, {"frequency_cm-1": 39, "symmetry": "Bu (⊥ b)", "relative_intensity": 30, "raman_active": false, "kinetic_energy": "Tl 50%, Se 34%, Fe 15%"}, {"frequency_cm-1": 40, "symmetry": "Au (∥ b)", "relative_intensity": 22, "raman_active": false, "kinetic_energy": "Tl 51%, Se 35%"}, {"frequency_cm-1": 46, "symmetry": "Ag", "relative_intensity": null, "raman_active": true, "kinetic_energy": "Tl 71%, Se 29%"}, {"frequency_cm-1": 56, "symmetry": "Bu (⊥ b)", "relative_intensity": 34, "raman_active": false, "kinetic_energy": "Tl 49%, Se 37%"}, {"frequency_cm-1": 68, "symmetry": "Ag", "relative_intensity": null, "raman_active": true, "kinetic_energy": "Se 73%, Tl 27%"}, {"frequency_cm-1": 82, "symmetry": "Bg", "relative_intensity": null, "raman_active": true, "kinetic_energy": "Se 71%, Fe 29%"}, {"frequency_cm-1": 94, "symmetry": "Bg", "relative_intensity": null, "raman_active": true, "kinetic_energy": "Se 71%, Fe 29%"}, {"frequency_cm-1": 98, "symmetry": "Bu (⊥ b)", "relative_intensity": 1, "raman_active": false, "kinetic_energy": "Se 91%"}, {"frequency_cm-1": 99, "symmetry": "Bu (⊥ b)", "relative_intensity": 1, "raman_active": false, "kinetic_energy": "Se 92%"}, {"frequency_cm-1": 103, "symmetry": "Ag", "relative_intensity": null, "raman_active": true, "kinetic_energy": "Se 97%"}, {"frequency_cm-1": 155, "symmetry": "Ag", "relative_intensity": null, "raman_active": true, "kinetic_energy": "Se 80%, Fe 20%"}, {"frequency_cm-1": 164, "symmetry": "Au (∥ b)", "relative_intensity": 0, "raman_active": false, "kinetic_energy": "Se 100%"}, {"frequency_cm-1": 216, "symmetry": "Ag", "relative_intensity": null, "raman_active": true, "kinetic_energy": "Se 100%", "motion": "stretches Fe–Se"}, {"frequency_cm-1": 233, "symmetry": "Bg", "relative_intensity": null, "raman_active": true, "kinetic_energy": "Fe 71%, Se 29%", "motion": "stretches Fe–Se"}, {"frequency_cm-1": 237, "symmetry": "Bg", "relative_intensity": null, "raman_active": true, "kinetic_energy": "Fe 71%, Se 29%", "motion": "stretches Fe–Se"}, {"frequency_cm-1": 246, "symmetry": "Au (∥ b)", "relative_intensity": 100, "raman_active": false, "kinetic_energy": "Fe 73%, Se 27%", "motion": "stretches Fe–Se"}, {"frequency_cm-1": 290, "symmetry": "Bu (⊥ b)", "relative_intensity": 52, "raman_active": false, "kinetic_energy": "Fe 66%, Se 34%", "motion": "stretches Fe–Se"}, {"frequency_cm-1": 294, "symmetry": "Bu (⊥ b)", "relative_intensity": 31, "raman_active": false, "kinetic_energy": "Fe 64%, Se 36%", "motion": "stretches Fe–Se"}, {"frequency_cm-1": 309, "symmetry": "Ag", "relative_intensity": null, "raman_active": true, "kinetic_energy": "Fe 80%, Se 20%", "motion": "stretches Fe–Se"}]}, "structure": {"cell": {"a": 12.041, "b": 5.539, "c": 7.12, "beta": 119.16}, "sites": [["Tl", "4i", 0.1744, 0, 0.632], ["Fe", "4g", 0, 0.2486, 0], ["Se", "4i", 0.1771, 0, 0.0895], ["Se", "4i", 0.4592, 0, 0.7075]], "relaxed_in": "r²SCAN+rVV10", "starting_structure": "a measured one from the Crystallography Open Database"}, "ground_state": {"method": "r²SCAN+rVV10", "program": "dft", "energy_above_hull_meV_per_atom": 0, "magnetic_order": "antiferromagnetic"}, "notes_on_the_results": {"notes": ["The Born charges, as means over directions and each element's atoms, are 2.21 for Tl, 1.35 for Fe and −1.78 for Se. A line's dipole needn't follow from the mean Born charges, since their principal values run from 0.73 to 2.11 for Fe and from −2.34 to −0.96 for Se."]}, "run_times": {"this_property": ["r²SCAN+rVV10 finite-difference Γ-point phonons with their ground state, 2 runs (16 atoms, spin-polarised): 5.7 min (64 k-points) and 17 min (240 k-points) on 16 vCPUs (AMD EPYC).", "r²SCAN+rVV10 single point with Berry-phase polarisation, 16 runs (16 atoms, 7×7×7 k-mesh, spin-polarised): 57 s to 7.6 min each on 16 vCPUs, summing to 50 min.", "HSE06 single point (16 atoms, 25 k-points, spin-polarised): 46 s on 16 vCPUs (AMD EPYC).", "HSE06 DFPT permittivity and Born charges with their ground state (16 atoms, 25 k-points, further k-points of its own for the field's response, spin-polarised): 11 min on 32 vCPUs (AMD EPYC).", "Together these used 26 vCPU-hours."]}}